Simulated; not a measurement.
{"formula": "Tb2Ru3Ge5", "space_group": "Ibam", "property": "Mössbauer parameters", "of": {"nucleus": "99Ru"}, "method": {"name": "r²SCAN", "program": "our DFT code", "known_error": "In our tests its isomer shifts missed 11 measured ones by 0.06 mm/s on average, of a range of 1.9."}, "notes": ["The parameters are for atoms at rest. Velocities are for the γ ray of 89.4 keV. The coupling is eQVzz, for the excited level's tabulated quadrupole moment Q of +231 mb (Stone, IAEA, INDC(NDS)-0833, 2021). A site's number counts its element's sites in the structure's order.", "The isomer shift is against Ru metal, from the density at the nucleus by a straight line that is fitted to the measured shifts of 11 sites. Four of those are complex ions, which we calculated in salts of our own choice. We haven't compared this nucleus's calculated couplings with measured ones. Any hyperfine field from the 4f moments of Tb is left out.", "The remaining notes are on the crystal's structure and ground state.", "Tb is calculated as trivalent, with its 4f electrons held in the core, so their moment and levels are left out. Its PAW file is pslibrary's, regenerated with an added f projector that was set by agreement with VASP."], "caution": "The crystal's structure or ground state is in some doubt; see the notes after the results.", "structure": {"cell": {"a": 9.82, "b": 12.411, "c": 5.756}, "sites": [["Tb", "8j", 0.2312, 0.3614, 0], ["Ru", "4a", 0, 0, 0.25], ["Ru", "8j", 0.0922, 0.647, 0], ["Ge", "4b", 0.5, 0, 0.25], ["Ge", "8g", 0, 0.208, 0.25], ["Ge", "8j", 0.1739, 0.0891, 0]], "relaxed_in": "r²SCAN", "starting_structure": "a calculated one from the Open Quantum Materials Database"}, "values": {"sites": {"Ru1": {"isomer_shift_mm_per_s": -0.5, "quadrupole_coupling_mm_per_s": 0.49, "Vzz_1e21_V_per_m2": 6.32, "asymmetry": 0.79, "Vzz_axis": "along b (towards a neighbouring Ge)"}, "Ru2": {"isomer_shift_mm_per_s": -0.41, "quadrupole_coupling_mm_per_s": -0.35, "Vzz_1e21_V_per_m2": -4.56, "asymmetry": 0.6, "Vzz_axis": "towards a neighbouring Ge"}}, "mean_isomer_shift_mm_per_s": -0.44}, "ground_state": {"method": "r²SCAN", "program": "our DFT code", "energy_above_hull_meV_per_atom": 0, "magnetic_order_without_4f_moments": "none"}, "notes_on_the_results": {"notes": ["By Löwdin's projections, Ru1's d orbitals hold 7.48 electrons, and dxy + dx²−y² − (dxz + dyz)/2 − dz² is +0.12, with z along the axis of Vzz; Ru2's d orbitals hold 7.54 electrons, and dxy + dx²−y² − (dxz + dyz)/2 − dz² is −0.18, with z along the axis of Vzz. These counts move charge from anions to cations, so they compare only between sites with like neighbours, and to about 0.03 electron. A positive imbalance makes Vzz more positive, but uneven p orbitals, which aren't counted, often outweigh it.", "The remaining notes are on the crystal's structure and ground state.", "Learned potentials relaxed some other structures of this formula and put them higher, and DFT didn't calculate them, so one may still be lower."]}, "run_times": {"this_property": ["Our DFT code, r²SCAN single point with electric field gradients, 2 runs (20 atoms): 21 s (288 k-points) and 33 s (576 k-points) on 16 vCPUs (AMD EPYC).", "Our DFT code, r²SCAN single point (20 atoms, 288 k-points): 38 s on 16 vCPUs (AMD EPYC).", "Together these used 25 vCPU-minutes."]}}